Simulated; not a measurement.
{"formula": "GeSe2", "space_group": "P2_1/c", "property": "lattice thermal conductivity", "of": {"temperature_K": 300}, "method": {"name": "the phonons' Boltzmann equation with three-phonon, four-phonon and isotope scattering, and wave-like tunnelling between branches, on forces from r²SCAN+rVV10", "program": "The DFT code, phono3py 4.13 and FourPhonon 1.3, with our own scripts for the force constants", "known_error": "Our test against measurement left out runs that failed such a check."}, "notes": ["An element's sites are numbered in the order in which the structure lists them.", "Wavevectors q are in the reciprocal axes of the conventional cell.", "The remaining notes are on the crystal's structure and ground state.", "A real form can lie above another if it is made at high pressure or temperature. DFT can also misrank two forms, as r²SCAN puts rutile above anatase, and hcp Co above bcc.", "The gap in r²SCAN+rVV10 is typically 20 to 30% too narrow, by our tests."], "caution": "Some of these results are doubtful; see the notes after them.", "structure": {"cell": {"a": 7.035, "b": 16.937, "c": 11.844, "beta": 90.84}, "sites": [["Ge", "4e", 0.1708, 0.1492, 0.2772], ["Ge", "4e", 0.1592, 0.5005, 0.2994], ["Ge", "4e", 0.342, 0.1537, 0.7216], ["Ge", "4e", 0.326, 0.6903, 0.2269], ["Se", "4e", 0.0824, 0.6605, 0.0948], ["Se", "4e", 0.1585, 0.2449, 0.1334], ["Se", "4e", 0.174, 0.0223, 0.1927], ["Se", "4e", 0.2296, 0.116, 0.9019], ["Se", "4e", 0.2774, 0.0358, 0.6195], ["Se", "4e", 0.326, 0.6775, 0.791], ["Se", "4e", 0.3278, 0.6071, 0.3863], ["Se", "4e", 0.4259, 0.1705, 0.4034]], "relaxed_in": "r²SCAN+rVV10", "starting_structure": "a calculated one from the Materials Project"}, "values": {"conductivity_W_per_m_K": null}, "ground_state": {"method": "r²SCAN+rVV10", "program": "dft", "energy_above_hull_meV_per_atom": 9, "magnetic_order": "none"}, "notes_on_the_results": {"notes": ["The conductivity isn't settled, since much of the heat would pass by tunnelling between modes, which this method overestimates in a crystal of weakly bound layers, chains or molecules.", "The solution itself came to 0.64 W/(m K), as a mean over directions. That and the figures below may be far off, and count as no values. The force constants were fitted to the forces in 70 randomly displaced supercells, with Born charges found by perturbation theory with r²SCAN.", "By direction, the solution came to 0.82 W/(m K) along a, 0.78 along b and 0.30 along c. Across weak bonds the value is the least sure: in three layered crystals, other random supercells moved it by 11 to 24%, and the ratio of the best direction to the worst by up to 37%.", "The heat capacity is 1.32 MJ/(m³ K). In displacements as large as classical thermal motion's, the cubic forces are 17% of the harmonic ones. The strongest bonds set that figure, which says little of a loosely held atom. Over all the modes, most of which carry little heat, the phonons' widths are on average 1.9% of their frequencies. Four-phonon collisions make 16% of the scattering of those that carry the heat.", "Half of the heat is carried by phonons below 26 cm⁻¹, and nine tenths below 137, in a spectrum that reaches 332 and whose widest gap runs from 214 to 243. Half is carried by free paths of over 8.8 nm, in modes that hold 1.4% of the heat capacity. Half is carried by phonons that are faster than 1.1 km/s, and half by those that live longer than 9.9 ps. These medians follow whichever modes still carry the heat, so more scattering can raise them. Those figures are of the mean over directions. In the worst one, half of the heat is carried by modes that hold 0.20% of the heat capacity, and the carriers' velocities have a median component that way of 0.96 km/s, and their lifetimes a median of 21 ps. In the best, those are 1.4%, 0.90 km/s and 5.7 ps.", "By frequency, in steps of 50 cm⁻¹ from zero, the shares of the heat are 64, 14, 13, 3, 1 and 3%, with 2% above 300. By branch, counted from the lowest at each wavevector, the first 6 carry 16, 21, 8, 3, 2 and 3%, and the other 138 together 46%.", "These are the 8 modes with the largest shares of the heat on this mesh of 105 wavevectors, each with its number of equivalent wavevectors, its frequency, speed and lifetime, and their joint share: branch 2 at q = (0, 1/3, 0), ×2, 12 cm⁻¹, 1.7 km/s, 70 ps, 4.7%; branch 2 at q = (1/7, 0, 0), ×2, 12 cm⁻¹, 1.7 km/s, 58 ps, 3.9%; branch 2 at q = (0, 1/3, 1/5), ×4, 14 cm⁻¹, 1.6 km/s, 39 ps, 3.5%; branch 2 at q = (1/7, 0, 1/5), ×2, 13 cm⁻¹, 1.6 km/s, 46 ps, 2.2%; branch 3 at q = (0, 0, 1/5), ×2, 11 cm⁻¹, 1.9 km/s, 34 ps, 2.2%; branch 1 at q = (0, 1/3, 1/5), ×4, 12 cm⁻¹, 1.4 km/s, 28 ps, 1.9%; branch 2 at q = (1/7, 0, −1/5), ×2, 13 cm⁻¹, 1.6 km/s, 38 ps, 1.8%; branch 6 at q = (1/7, 1/3, 1/5), ×4, 27 cm⁻¹, 1.9 km/s, 15 ps, 1.7%. The modes nearest Γ also stand for the longer waves that the mesh misses, so their shares, and those of the lowest frequencies, depend on the mesh. The four-phonon rates are sampled at random, so the lifetime and share of a mode that is scattered mostly that way can be far off.", "It would be 17% higher without four-phonon scattering, 3% higher with one isotope of each element, and the same by relaxation times, which treat every collision as resisting the flow. Tunnelling between modes gives 22% of it, or 0.14 W/(m K), which is left out of the shares of the heat above. Our own correction for the longest sound waves, which phono3py's mesh samples poorly, gives 11% of the conductivity. In grains of 100 nm, whose walls scatter every phonon, it is 0.54 W/(m K), or 84% as much. That includes 0.14 W/(m K) of tunnelling, which was calculated again with the walls' scattering added to the modes' widths. Of the heat in those grains, tunnelling aside, half is carried below 35 cm⁻¹ and nine tenths below 155, and the lowest three branches carry 35%. With tunnelling, the conductivity within such a grain is 0.71 W/(m K) along a, 0.67 along b and 0.24 along c. Tunnelling isn't calculated again for the mean values without four-phonon scattering and with one isotope of each element, but is held at 0.14 W/(m K).", "By the fitted force constants, the lowest optical mode at Γ is 18 cm⁻¹, with 74% of its kinetic energy on Se (20% on Se6 and 10% on Se1) and 26% on Ge; and the lowest mode of the waves that double the cell, at q = (0, 1/2, 0), is 11 cm⁻¹, moving the atoms mostly along c, with 70% of its kinetic energy on Se (12% on Se6) and 30% on Ge. Under 40 cm⁻¹ the fit can be off by tens of cm⁻¹, and can hide a weak instability. A mode can be low because its atoms are heavy, so these shares needn't show which atom is held most loosely.", "A separate calculation of its harmonic spectrum, by frozen waves, found no imaginary mode at its own wavevectors.", "The remaining notes are on the crystal's structure and ground state.", "The crystal lies 9 meV per atom above another structure of this formula, one from the Materials Project in space group I-42d, whose strongest bonds, judged by their lengths, form a three-dimensional network."]}, "run_times": {"this_property": ["Drawing of randomly displaced supercells: 6 s on 4 vCPUs (AMD EPYC).", "r²SCAN+rVV10 single point, 69 runs: from 45 s (144 atoms, 2 k-points) to 2.9 min (240 atoms, 3 k-points) on 16 vCPUs, summing to 1.7 h.", "r²SCAN+rVV10 single point, 5 runs (2 k-points): from 4 s (144 atoms) to 5 s (240 atoms) on one H100 GPU, summing to 23 s.", "r²SCAN DFPT permittivity and Born charges with their ground state (48 atoms, 12 k-points, 30-point k-mesh for the density and further k-points of its own for the field's response): 14 min on 16 vCPUs (Intel Xeon).", "phono3py and FourPhonon, phonon Boltzmann transport with three-phonon scattering and randomly sampled four-phonon processes, after a fit of force constants to given forces (48 atoms, 105 three-phonon q-points): 28 min on 16 vCPUs (AMD EPYC).", "Together these used 38 vCPU-hours and 23 s of an H100."]}}